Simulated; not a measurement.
{"formula": "Y2Zn3Si", "space_group": "Pmc2_1", "property": "plasma frequency and Fermi velocity", "method": {"name": "r²SCAN", "program": "The DFT code and BoltzTraP2 26.3.1", "known_error": "In our tests on 28 metals, its plasma frequencies missed the measured ones by 13% in the median and were mostly too high, most of all in the magnets Fe and FeSn, at 1.7 and 2.6 times the measured."}, "notes": ["BoltzTraP2 interpolated the bands from 7267 irreducible k-points. The sums over the Fermi surface are at 300 K, without spin–orbit coupling. The plasma frequency is Drude's, unscreened. All electrons are taken to have one mean free path λ, which isn't calculated. Correlations that make electrons heavier are left out."], "structure": {"cell": {"a": 4.305, "b": 7.457, "c": 7.287}, "sites": [["Y", "2a", 0, 0.0093, 0], ["Y", "2b", 0.5, 0.4905, 0.0009], ["Zn", "2a", 0, 0.335, 0.2949], ["Zn", "2a", 0, 0.3331, 0.7146], ["Zn", "2b", 0.5, 0.1671, 0.7537], ["Si", "2b", 0.5, 0.1656, 0.2397]], "relaxed_in": "r²SCAN", "starting_structure": "a calculated one, made by putting other elements into a structure from the Materials Project or the Crystallography Open Database and relaxing it with the learned potential PET-OMat"}, "values": {"plasma_frequency_eV": 2.21, "rms_fermi_velocity_1e5_m_per_s": 3.7, "resistivity_times_mean_free_path_1e-16_ohm_m2": 42.8, "lowest_plasma_frequency_eV": 1.29, "highest_plasma_frequency_eV": 2.6, "resistivity_times_mean_free_path_along_best_axis_1e-16_ohm_m2": 32.4, "resistivity_times_mean_free_path_along_worst_axis_1e-16_ohm_m2": 98.2}, "ground_state": {"method": "r²SCAN", "program": "dft", "energy_above_hull_meV_per_atom": 14, "magnetic_order": "none"}, "notes_on_the_results": {"notes": ["The plasma frequency is 2.60 eV along b, 2.50 along a and 1.29 along c, with a root mean square of 2.21. On their own k-mesh, these sums have 0.27 states per eV and atom at the Fermi level.", "The resistivity times λ is 32.4 × 10⁻¹⁶ Ω m² along b, 34.5 along a and 98.2 along c, with a harmonic mean of 42.8."]}, "run_times": {"this_property": ["r²SCAN single point with band energies, 15 runs (12 atoms, 192 k-points): from 8 s (bands at 69 k-points) to 80 s (bands at 1,817 k-points) on 16 vCPUs (AMD EPYC), summing to 11 min.", "BoltzTraP2, band interpolation and Boltzmann transport, 5 runs (12 atoms): from 4 s (6 bands, 69 irreducible k-points) to 53 s (7 bands, 2,655 irreducible k-points) on 4 vCPUs (AMD EPYC), summing to 75 s.", "BoltzTraP2, band interpolation and Boltzmann transport (12 atoms, 7 bands, 7,267 irreducible k-points): 3.1 min on 32 vCPUs (AMD EPYC).", "Together these used 4.7 vCPU-hours."]}}